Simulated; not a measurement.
{"formula": "C15H16N2O5S", "space_group": "P-1", "property": "band gap", "method": {"name": "HSE06, without phonons or spin–orbit coupling, but for the values that name the coupling", "program": "dft", "known_error": "In our tests on crystals of molecules or rare-gas atoms, HSE06's gap was 2 to 4.6 eV narrower than our G₀W₀'s and 3.8 narrower than one measured band gap, though 0.3 above one edge of absorption."}, "notes": ["HSE06's band edges were sought on its k-mesh, at points where the ground state's bands lie at or near their edges, and where its own levels pointed to a narrower gap. So a place that symmetry doesn't fix is usually taken from those bands, and is only rough.", "Coordinates of k are in the reciprocal axes of the conventional cell."], "structure": {"cell": {"a": 8.804, "b": 9.389, "c": 9.921, "alpha": 71.24, "beta": 80.05, "gamma": 76.51}, "sites": [["C", "2i", 0.0727, 0.3648, 0.1918], ["C", "2i", 0.1109, 0.0493, 0.316], ["C", "2i", 0.1259, 0.118, 0.6414], ["C", "2i", 0.1319, 0.8932, 0.3897], ["C", "2i", 0.2375, 0.1242, 0.2867], ["C", "2i", 0.2354, 0.8439, 0.9685], ["C", "2i", 0.2813, 0.9712, 0.0013], ["C", "2i", 0.2798, 0.8137, 0.4318], ["C", "2i", 0.2711, 0.5886, 0.297], ["C", "2i", 0.2927, 0.542, 0.4523], ["C", "2i", 0.3161, 0.6159, 0.6567], ["C", "2i", 0.3425, 0.6526, 0.8567], ["C", "2i", 0.3459, 0.4999, 0.9101], ["C", "2i", 0.3851, 0.0451, 0.329], ["C", "2i", 0.4047, 0.8902, 0.4014], ["H", "2i", 0.0022, 0.3608, 0.2946], ["H", "2i", -0.0028, 0.1106, 0.2827], ["H", "2i", 0.0148, 0.3248, 0.1257], ["H", "2i", 0.0889, 0.4816, 0.1358], ["H", "2i", 0.0997, 0.0865, 0.7579], ["H", "2i", 0.1843, 0.0165, 0.6085], ["H", "2i", 0.1765, 0.0498, 0.0264], ["H", "2i", 0.1457, 0.6265, 0.285], ["H", "2i", 0.199, 0.2044, 0.6046], ["H", "2i", 0.3156, 0.4886, 0.2589], ["H", "2i", 0.3545, 0.0296, 0.9088], ["H", "2i", 0.3524, 0.9262, 0.0913], ["H", "2i", 0.3306, 0.6822, 0.2351], ["H", "2i", 0.36, 0.4249, 0.0171], ["H", "2i", 0.4807, 0.1067, 0.3077], ["H", "2i", 0.5169, 0.8263, 0.4377], ["O", "2i", 0.0168, 0.8108, 0.4235], ["O", "2i", 0.1042, 0.8243, 0.972], ["O", "2i", 0.2265, 0.2755, 0.2154], ["O", "2i", 0.3042, 0.4086, 0.5278], ["O", "2i", 0.366, 0.7465, 0.9303], ["N", "2i", 0.2985, 0.6546, 0.512], ["N", "2i", 0.3247, 0.7194, 0.7157], ["S", "2i", 0.3264, 0.431, 0.7735]], "relaxed_in": "r²SCAN+rVV10", "starting_structure": "a measured one from the Crystallography Open Database"}, "values": {"band_gap_eV": 4.33, "gap_type": "indirect, but nearly direct", "valence_top_at": "Γ", "conduction_bottom_at": "near k = (0.27, 0.43, 0.27)", "least_direct_gap_eV": 4.34, "least_direct_gap_at": "near k = (0.14, 0.34, 0.29)", "band_gap_with_spin_orbit_eV": 4.33}, "ground_state": {"method": "r²SCAN+rVV10", "program": "dft", "energy_above_hull_meV_per_atom": 245, "band_gap_eV": 3.46, "magnetic_order": "none"}, "notes_on_the_results": {"notes": ["Spin–orbit coupling doesn't change the gap in r²SCAN on this structure, and so is taken not to change HSE06's.", "The remaining notes are on the crystal's structure and ground state.", "Its volume ends 6% smaller than in the measured structure from which it began. The calculation leaves out thermal and zero-point expansion."]}, "run_times": {"this_property": ["HSE06 single point with band energies (78 atoms, 8 k-points, bands at 6 k-points): 55 s on 32 vCPUs (Intel Xeon).", "r²SCAN single point, 2 runs (78 atoms): 19 s (12 k-points) and 29 s (60 k-points) on 16 vCPUs (Intel Xeon).", "r²SCAN single point with band energies, 2 runs (78 atoms, 12 k-points): 30 s (bands at 45 k-points) and 56 s (bands at 69 k-points) on 16 vCPUs (Intel Xeon).", "r²SCAN+SOC single point with band energies (78 atoms, 12 k-points, with a search for the band edges over many further k-points): 57 s on 16 vCPUs (Intel Xeon).", "Together these used 80 vCPU-minutes.", "Of these, the runs added for a study of the band edges with spin–orbit coupling (methods run: r²SCAN, r²SCAN+SOC) used 51 vCPU-minutes.", "A calculation may also rest on runs that weren't added for it."]}}